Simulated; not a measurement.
{"formula": "Sr2ZnTiS5", "space_group": "Cmc2_1", "property": "refractive index and optical absorption", "method": {"name": "r²SCAN by independent particles, moved to HSE06's gap, without excitons, local fields, phonons or spin–orbit coupling", "program": "dft", "known_error": "In our tests on 54 crystals with direct gaps over 1.2 eV, it missed the refractive index measured below the gap by 3% on average, while Abbe numbers were about a quarter too high, and absorption near the edge was often only half the measured."}, "notes": ["The onsets share the error of HSE06's gap. In our tests on 150 semiconductors to which it gave 1 to 4 eV, HSE06 missed the measured gap by 0.3 eV on average, and was up to about 1 eV too narrow in ionic ones."], "values": {"refractive_index_at_long_wavelengths": 2.67, "electronic_permittivity": 7.15, "refractive_index_at_589_nm": 3.25, "refractive_index_at_589_nm_by_polarisation": {"along a": 3.56, "along b": 3.35, "along c": 2.81}, "birefringence_at_long_wavelengths": 0.27, "birefringence_at_589_nm": 0.751, "abbe_number": null, "onset_of_direct_absorption_at_1_per_μm_eV": 1.42, "onset_above_band_gap_eV": 0.14, "onset_of_direct_absorption_at_10_per_μm_eV": 2.16, "direct_absorption_at_589_nm_per_μm": 6.5, "efficiency_of_an_ideal_solar_cell_0.5_μm_thick_by_direct_absorption_percent": 29.2}, "structure": {"cell": {"a": 3.819, "b": 17.134, "c": 12.116}, "sites": [["Sr", "4a", 0, 0.1098, 0], ["Sr", "4a", 0, 0.1277, 0.38], ["Zn", "4a", 0, 0.4404, 0.2387], ["Ti", "4a", 0, 0.2139, 0.6689], ["S", "4a", 0, 0.0677, 0.6341], ["S", "4a", 0, 0.2829, 0.0357], ["S", "4a", 0, 0.3015, 0.3066], ["S", "4a", 0, 0.3501, 0.6837], ["S", "4a", 0, 0.4998, 0.4037]], "relaxed_in": "r²SCAN", "starting_structure": "a calculated one from the Alexandria database"}, "ground_state": {"method": "r²SCAN", "program": "dft", "energy_above_hull_meV_per_atom": 50, "magnetic_order": "none"}, "notes_on_the_results": {"notes": ["Every transition is moved up by 0.61 eV, which makes the least direct gap 1.28 eV, as in HSE06. That is also its band gap.", "The transition across r²SCAN's least direct gap, at Γ, is forbidden or nearly so: its Kane energy 2|p|²/m is under 0.01 eV. The first transition at that point whose mean Kane energy is 1 eV or more lies 2.05 eV higher.", "Some polarisation reaches 1 per μm at 1.38 eV, and at 1.60 eV all of them do, a spread of 0.22 eV. By axis, it is first reached at 1.38 eV along a, 1.60 eV along b and 1.46 eV along c.", "Up to 8 eV, the mean ε₂, smoothed by 0.1 eV, has peaks of 6.1 at 2.5 eV, 5.0 at 4.2 eV, 5.1 at 5.3 eV and 7.0 at 7.2 eV.", "Light of 589 nm lies above the direct gap, so the index there is the real part of a complex one, which we haven't tested and which can change fast with the wavelength. The mean index doesn't rise from 656 nm to 486, where it is 3.00 and 2.97, so it has no Abbe number.", "Sunlight (AM1.5G) offers 36.5 mA/cm² above the band gap of 1.28 eV, of which a film 500 nm thick on a mirror, with no reflection at its front, absorbs 32.4. With only the radiative loss of a perfect absorber with that gap, a film's efficiency would be 29.2%.", "The remaining notes are on the crystal's structure and ground state.", "At its size, the gap in r²SCAN is typically 20 to 40% too narrow, by our tests, and can be under half the real one."]}, "run_times": {"this_property": ["HSE06 single point with band energies (18 atoms, 81 k-points, bands at 3 k-points): 43 s on 32 vCPUs (AMD EPYC).", "r²SCAN single point with independent-particle optics, 2 runs (18 atoms, 80 k-points): 61 s (1 k-point for the optics, 56 empty bands) and 26 min (105 empty bands, k·p interpolation between the k-points) on 4 vCPUs (AMD EPYC).", "Together these used 2.2 vCPU-hours."]}}